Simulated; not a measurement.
{"formula": "RuPdGa2", "space_group": "P4/mmm", "property": "electric field gradients and quadrupole couplings", "method": {"name": "r²SCAN", "program": "our DFT code", "known_error": "In our tests on 74 crystals, 83 quadrupole couplings of various elements lay typically 10% from the measured ones, and within 25% four times in five, though small ones can be far off."}, "notes": ["The gradients are for atoms at rest. Vzz is the tensor's principal value of largest size. A coupling is the size of eQVzz/h, for the isotope's tabulated quadrupole moment Q (Stone, IAEA, INDC(NDS)-0833, 2021).", "The gradient at Pd is what is left of large parts that cancel. In our repeats of gradients over 0.3 × 10²¹ V/m² that passed our other checks, our DFT code's and VASP's sizes differed by over a quarter at 3 of 36 sites of Pd and 12 of 55 of Pt."], "caution": "Some of these results are doubtful; see the notes after them.", "values": {"sites": {"Ru": {"Vzz_1e21_V_per_m2": 0.59, "asymmetry": 0.0, "isotope": "101Ru", "quadrupole_coupling_size_MHz": 6.51, "highest_NQR_line_MHz": 1.95}, "Pd": {"Vzz_1e21_V_per_m2": 5.5, "asymmetry": 0.0, "isotope": "105Pd", "quadrupole_coupling_size_MHz": 87.8, "highest_NQR_line_MHz": 26.3}, "Ga": {"Vzz_1e21_V_per_m2": 4.58, "asymmetry": 0.5, "Vzz_axis": "at right angles to c", "isotope": "69Ga", "quadrupole_coupling_size_MHz": 18.9, "highest_NQR_line_MHz": 9.86}}}, "structure": {"cell": {"a": 4.243, "c": 3.081}, "sites": [["Ru", "1a", 0, 0, 0], ["Pd", "1c", 0.5, 0.5, 0], ["Ga", "2e", 0, 0.5, 0.5]], "relaxed_in": "r²SCAN", "starting_structure": "a calculated one from the Alexandria database"}, "ground_state": {"method": "r²SCAN", "program": "our DFT code", "energy_above_hull_meV_per_atom": 27, "magnetic_order": "none"}, "notes_on_the_results": {"notes": ["By Löwdin's projections, Ga's p orbital along the axis of Vzz holds 0.69 electrons, and the two across it 0.74 each on average. These counts move charge from anions to cations, so they compare only between sites with like neighbours, and to about 0.03 electron. In our tests an imbalance of under 0.2 electron followed the gradient poorly.", "At Ru and Pd, a coarser mesh of k-points may change the gradient by up to a quarter, or by 0.04 × 10²¹ V/m² where it is small.", "The remaining notes are on the crystal's structure and ground state.", "Another structure of this formula, one from Alexandria in space group P4/mmm too but with its atoms arranged differently, lies 6 meV per atom below the crystal."]}, "run_times": {"this_property": ["Our DFT code, r²SCAN single point with electric field gradients (4 atoms, 17,576 k-points): 14 s on 16 vCPUs (AMD EPYC).", "Our DFT code, r²SCAN single point with electric field gradients (4 atoms, 7,056 k-points): 28 s on 4 vCPUs (AMD EPYC).", "Our DFT code, r²SCAN single point (4 atoms, 3,630 k-points): 21 s on 4 vCPUs (AMD EPYC).", "Together these used 7.0 vCPU-minutes."]}}